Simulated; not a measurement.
{"reaction": "NHI2 → NI2 + H", "what": "Loss of H from diiodoamine as a radical, in the gas", "about": "Each species is calculated as one uncharged molecule in vacuum, in its lowest form found, whatever its form in a real solid, liquid or vapour. Molecules are chosen to fill series, and some have never been made.", "series": ["Loss of H from MHI2 as a radical, in the gas", "Loss of H from NHZ2 as a radical, in the gas", "Loss of H from NHₙI₃₋ₙ as a radical, in the gas"], "method": {"program": "The DFT code, in Gaussian basis sets, with all electrons and scalar relativity (X2C).", "structures": "Shapes, conformers and spins were searched with the learned potential OrbMol-v2. The lowest few of each spin were then relaxed in PBE0-D3(BJ), which also gave the harmonic vibrations. That used x2c-TZVPPall on C and H, and the energies' basis on other atoms.", "energies": "Single points on those structures, each with a search for lower electronic states, in x2c-TZVPPall (quadruple zeta from K on) with added diffuse functions, and with no counterpoise correction. Open shells are unrestricted, and so is a singlet where that lowers it. Each species has the spin that is lowest in ωB97M-V, which is the main method. ωB97M(2) is a double hybrid.", "CCSD(T)": "On restricted Hartree–Fock orbitals, in x2c-TZVPPall, plus MP2's change on going to x2c-QZVPPall with added diffuse functions. Hf to Hg instead have cc-pwCVTZ-PP and cc-pwCVQZ-PP, with core potentials. The valence is correlated, with any shells just under it, and the rest is frozen. It isn't extrapolated to a complete basis.", "thermal_terms": "An ideal gas at 1 bar, of rigid rotors with PBE0-D3(BJ)'s unscaled harmonic vibrations. The entropy of modes under about 100 cm⁻¹ is damped by Grimme's formula. Only one conformer counts, so entropies and free energies of floppy molecules are rough. All the methods share these terms, and the spin–orbit shift.", "charges_and_bond_orders": "Intrinsic charges and spin populations come from the DFT code's own form of intrinsic atomic orbitals, and bond orders are Wiberg–Mayer indices in similar orbitals.", "spin_orbit_coupling": "Its shift is that of self-consistent two-component PBE0, in a triple-zeta basis with spin–orbit core potentials on heavy atoms. A light degenerate radical has its first-order lowering instead, and a free F, Cl or Br atom has its hydride's shift plus that lowering (an atom's from the DFT code's built-in PBE atom)."}, "check_against_measurements": "This reaction counts as unchecked, as the check had too few cases like it. On 36 measured main-group bond enthalpies (nearly all to H, halogens or alkyls, and none of them to Ga or In), ωB97M-V is off by a mean of 10 kJ/mol (3.1%), and passes the marks that were set beforehand.", "check_of_the_search": "Of 139 random reactions that were searched again, with 2.5 times the effort and other random starts, 0 of 263 species and 2 of 32 saddles came out over 4 kJ/mol lower. The largest fall in a barrier was 41 kJ/mol (13%). The reaction enthalpies moved by a mean of 0.1 kJ/mol (0.04%). That leaves out 1 whose repeat hadn't ended.", "products_less_reactants": {"enthalpy_at_298_K_kJ_per_mol": {"ωB97M-V": 364.7, "PBE0-D3(BJ)": 341.8, "r²SCAN-D4": 329.6, "ωB97M(2)": 360.4, "CCSD(T)": 358.6}, "agreement": "The 5 values agree on its sign. They span 35 kJ/mol, or 10% of ωB97M-V's.", "its_parts_kJ_per_mol": {"ωB97M-V electronic energy": 391.5, "spin–orbit shift": 0.2, "PBE0-D3(BJ) zero-point energy": -32.8, "heating to 298 K": 5.8}, "PBE0-D3(BJ)_entropy_at_298_K_J_per_mol_K": 111, "ωB97M-V_Gibbs_energy_at_1_bar_kJ_per_mol": {"298 K": 332, "500 K": 308, "700 K": 284}, "D3(BJ)_dispersion's_part_of_PBE0's_value_kJ_per_mol": 1.8}, "the_broken_bond_in_PBE0-D3(BJ)": {"ligand": "H", "distances_Å": {"N–H": 1.019}, "bond_order": 0.88, "relaxed_force_constant_N_per_m": 675, "ligand's_intrinsic_charge_e": 0.33, "ligand's_Bader_charge_e": 0.4, "electronic_energy_to_part_the_unrelaxed_fragments_kJ_per_mol": 372, "their_relaxation_afterwards_kJ_per_mol": {"the rest": -4, "the ligand": 0}}, "ceilings_on_the_rate": {"method": "A rough ceiling, as no path was searched: the equilibrium constant, times the rate at which the two products would rejoin if every collision of hard spheres 5 Å across did so, and at most kT/h. A barrier to rejoining, a change of spin or the need to line up makes the real rate lower, perhaps by powers of ten. It's the forward rate alone, in the high-pressure limit, so a small molecule at a reactor's pressure can be far slower, and a surface far faster. The rates aren't checked against measurements, and an error of 10 kJ/mol changes one 8-fold at 300 °C. The methods share their entropies, whose error can be tenfold too, and isn't in the spread.", "200 °C": {"log10_of_the_rate_per_s": {"ωB97M-V": -23.8, "PBE0-D3(BJ)": -21.3, "r²SCAN-D4": -19.9, "ωB97M(2)": -23.3, "CCSD(T)": -23.1}, "spread_across_methods_in_powers_of_ten": 3.9, "in_ωB97M-V": {"set_by": "the products' parting", "ΔH_kJ_per_mol": 367, "log10_of_the_prefactor_of_exp(−ΔH/RT)_per_s": 16.8}}, "300 °C": {"log10_of_the_rate_per_s": {"ωB97M-V": -16.7, "PBE0-D3(BJ)": -14.7, "r²SCAN-D4": -13.5, "ωB97M(2)": -16.4, "CCSD(T)": -16.2}, "spread_across_methods_in_powers_of_ten": 3.2, "in_ωB97M-V": {"set_by": "the products' parting", "ΔH_kJ_per_mol": 368, "log10_of_the_prefactor_of_exp(−ΔH/RT)_per_s": 16.8}}, "400 °C": {"log10_of_the_rate_per_s": {"ωB97M-V": -11.8, "PBE0-D3(BJ)": -10.0, "r²SCAN-D4": -9.1, "ωB97M(2)": -11.4, "CCSD(T)": -11.3}, "spread_across_methods_in_powers_of_ten": 2.7, "in_ωB97M-V": {"set_by": "the products' parting", "ΔH_kJ_per_mol": 369, "log10_of_the_prefactor_of_exp(−ΔH/RT)_per_s": 16.9}}}, "species": [{"species": "NHI2", "name": "diiodoamine", "formula": "HI2N", "spin": "singlet", "starts_relaxed": {"by the learned potential": 16, "by DFT, until clearly higher": 3}, "in_PBE0-D3(BJ)": {"bonds_to_the_centre": [{"ligand": "H", "count": 1, "distances_Å": {"N–H": 1.019}, "bond_order": 0.88, "relaxed_force_constant_N_per_m": 675, "ligand's_intrinsic_charge_e": 0.33}, {"ligand": "I", "count": 2, "distances_Å": {"N–I": 2.07}, "bond_order": 0.96, "relaxed_force_constant_N_per_m": 212, "ligand's_intrinsic_charge_e": 0.21}], "angles_degrees": {"H–N–I": [102], "I–N–I": [114]}, "centre's_charge_e": {"intrinsic": -0.75, "Bader": -0.96}, "dipole_moment_D": 0.97, "highest_filled_level_eV": -7.08, "orbital_gap_eV": 3.99, "zero_point_energy_kJ_per_mol": 40.2, "entropy_at_298_K_J_per_mol_K": 313, "strongest_harmonic_infrared_bands_[cm⁻¹,km/mol]": [[453, 5], [601, 3], [837, 28], [1212, 2], [3503, 46]], "atoms_Å": "N 0.000 0.000 0.000; H 0.780 -0.390 -0.527; I -1.175 0.829 -1.489; I -0.816 -1.678 0.896"}}, {"species": "NI2", "name": "nitrogen diiodide", "formula": "I2N", "spin": "doublet", "⟨S²⟩_in_ωB97M-V": 0.764, "starts_relaxed": {"by the learned potential": 8, "by DFT, until clearly higher": 3}, "in_PBE0-D3(BJ)": {"bonds_to_the_centre": [{"ligand": "I", "count": 2, "distances_Å": {"N–I": 2.02}, "bond_order": 1.17, "relaxed_force_constant_N_per_m": 229, "ligand's_intrinsic_charge_e": 0.3}], "angles_degrees": {"I–N–I": [115]}, "centre's_charge_e": {"intrinsic": -0.6, "Bader": -0.71}, "centre's_intrinsic_spin_population": 0.8, "dipole_moment_D": 1.09, "highest_filled_level_eV": -7.23, "orbital_gap_eV": 3.63, "zero_point_energy_kJ_per_mol": 7.4, "entropy_at_298_K_J_per_mol_K": 310, "strongest_harmonic_infrared_bands_[cm⁻¹,km/mol]": [[620, 84]], "atoms_Å": "N 0.000 0.000 0.000; I -0.796 -0.157 1.850; I 1.699 -1.054 -0.290"}}, {"species": "H", "name": "hydrogen atom", "formula": "H", "smiles": "[H]", "spin": "doublet", "⟨S²⟩_in_ωB97M-V": 0.75}], "run_times": ["search over shapes, conformers and spins, with the learned potential OrbMol-v2, 2 runs (3 to 4 atoms): 13 to 19 s each on 4 vCPUs (AMD EPYC).", "PBE0-D3(BJ) relaxations and vibrations, in the DFT code, 3 runs (1 to 4 atoms): 4 to 361 s each on 4 vCPUs (AMD EPYC, Intel Xeon).", "single points in four functionals, with PBE0's charges and bond orders, in the DFT code, 3 runs (1 to 4 atoms): 7 to 99 s each on 4 vCPUs (AMD EPYC, Intel Xeon).", "PBE0 single points without and with spin–orbit coupling, in the DFT code, 3 runs (1 to 4 atoms): 3 to 27 s each on 4 vCPUs (AMD EPYC).", "CCSD(T) in a triple-zeta basis, and MP2 in a quadruple-zeta one, in the DFT code, 2 runs (3 to 4 atoms): 19 to 54 s each on 8 vCPUs (AMD EPYC).", "CCSD(T) in a triple-zeta basis, and MP2 in a quadruple-zeta one, in the DFT code (1 atoms): 2 s on 4 vCPUs (AMD EPYC).", "PBE0-D3(BJ) single points of the two unrelaxed fragments, in the DFT code (3 atoms): 14 s on 4 vCPUs (AMD EPYC)."]}